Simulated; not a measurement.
{"formula": "SrPdCuGa2", "space_group": "P4/nmm", "property": "plasma frequency and Fermi velocity", "method": {"name": "r²SCAN", "program": "The DFT code and BoltzTraP2 26.3.1", "known_error": "In our tests on 28 metals, its plasma frequencies missed the measured ones by 13% in the median and were mostly too high, most of all in the magnets Fe and FeSn, at 1.7 and 2.6 times the measured."}, "notes": ["BoltzTraP2 interpolated the bands from 693 irreducible k-points. The sums over the Fermi surface are at 300 K, without spin–orbit coupling. The plasma frequency is Drude's, unscreened. All electrons are taken to have one mean free path λ, which isn't calculated. Correlations that make electrons heavier are left out."], "values": {"plasma_frequency_eV": 5.05, "rms_fermi_velocity_1e5_m_per_s": 6.03, "resistivity_times_mean_free_path_1e-16_ohm_m2": 13.0, "lowest_plasma_frequency_eV": 4.21, "highest_plasma_frequency_eV": 5.42, "resistivity_times_mean_free_path_along_best_axis_1e-16_ohm_m2": 10.6, "resistivity_times_mean_free_path_along_worst_axis_1e-16_ohm_m2": 23.4}, "structure": {"origin_choice": 2, "cell": {"a": 4.24, "c": 10.651}, "sites": [["Sr", "2c", 0.25, 0.25, 0.2558], ["Pd", "2a", 0.75, 0.25, 0], ["Cu", "2c", 0.25, 0.25, 0.6279], ["Ga", "2b", 0.75, 0.25, 0.5], ["Ga", "2c", 0.25, 0.25, 0.8691]], "relaxed_in": "r²SCAN", "starting_structure": "a calculated one from the Open Quantum Materials Database"}, "ground_state": {"method": "r²SCAN", "program": "dft", "energy_above_hull_meV_per_atom": 35, "magnetic_order": "none"}, "notes_on_the_results": {"notes": ["The plasma frequency is 5.42 eV in the ab plane and 4.21 along c, with a root mean square of 5.05. On their own k-mesh, these sums have 0.51 states per eV and atom at the Fermi level.", "The resistivity times λ is 10.6 × 10⁻¹⁶ Ω m² in the ab plane and 23.4 along c, with a harmonic mean of 13.0."]}, "run_times": {"this_property": ["r²SCAN single point with band energies (10 atoms, 256 k-points, bands at 50 k-points): 26 s on 4 vCPUs (AMD EPYC).", "r²SCAN single point with band energies, 6 runs (10 atoms, 256 k-points): from 12 s (bands at 115 k-points) to 28 s (bands at 320 k-points) on 16 vCPUs, summing to 1.9 min.", "BoltzTraP2, band interpolation and Boltzmann transport, 4 runs (10 atoms, 8 bands): from 6 s (50 irreducible k-points) to 11 s (693 irreducible k-points) on 4 vCPUs (AMD EPYC), summing to 33 s.", "Together these used 35 vCPU-minutes."]}}